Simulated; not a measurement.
{"material": "amorphous Ti₇₅Ta₂₅ oxide", "nominal_atomic_percent": {"O": 68.0, "Ta": 8.0, "Ti": 24.0}, "how_its_cells_were_made": "The learned potential PET-MAD-S 1.6 cooled 6 melts of about 100 atoms (starting temperature 3600 to 4300 K) at 79 to 94 K/ps, with its pressure corrected to DFT's, to 45% of their starting temperature, and then to 300 K in a few ps. VASP, in r²SCAN+rVV10 without spin, then relaxed each glass's atoms and volume at 0 K. Springs kept the hot anions from pairing. So fast a quench leaves more disorder than a real glass has, and the composition may really crystallise or unmix.", "cell": "Number 6 of 6. One cell's values scatter about the glass's.", "atoms_in_the_cell": {"O": 68, "Ta": 8, "Ti": 24}, "structure": {"method": "A learned potential's quench, last relaxed in r²SCAN+rVV10 by our DFT code.", "cubic_cell_side_angstrom": 10.64, "positions_angstrom": {"O": [[0.15, 10.55, 10.09], [6.88, 1.91, 5.86], [2.55, 9.09, 3.0], [9.28, 8.7, 7.43], [10.35, 6.83, 8.69], [1.32, 4.97, 1.41], [3.94, 3.41, 0.89], [0.24, 2.28, 9.39], [4.62, 5.67, 8.36], [9.27, 4.36, 6.45], [1.02, 6.87, 3.62], [0.37, 4.32, 4.12], [3.44, 10.58, 8.41], [1.37, 2.04, 4.37], [0.63, 6.51, 6.24], [4.82, 10.18, 1.96], [8.65, 3.19, 4.21], [6.57, 2.92, 2.58], [6.89, 9.44, 9.21], [0.23, 9.1, 5.37], [0.48, 1.82, 1.76], [5.81, 3.81, 9.73], [2.37, 3.95, 6.2], [2.25, 7.54, 0.54], [8.15, 4.14, 8.98], [8.87, 5.98, 3.28], [6.84, 4.83, 4.65], [8.59, 0.79, 8.76], [4.51, 6.06, 0.29], [6.19, 4.32, 7.03], [3.99, 1.93, 3.3], [5.67, 1.43, 0.59], [7.38, 8.01, 2.02], [10.29, 9.18, 2.61], [4.89, 7.84, 1.93], [6.61, 0.29, 3.44], [3.54, 5.42, 2.95], [4.33, 8.71, 10.13], [9.07, 8.34, 10.14], [6.72, 6.81, 9.86], [8.21, 2.21, 0.25], [10.25, 4.9, 10.08], [1.45, 1.57, 7.34], [2.5, 10.59, 0.67], [9.64, 0.79, 3.9], [2.59, 2.14, 9.9], [4.53, 3.87, 5.05], [9.74, 0.95, 6.59], [4.54, 8.0, 7.85], [3.61, 1.15, 5.88], [9.56, 3.85, 2.03], [0.59, 4.35, 7.84], [8.1, 10.3, 0.9], [7.67, 5.04, 0.91], [7.75, 9.76, 5.36], [2.82, 8.95, 5.98], [0.92, 9.85, 7.72], [6.08, 5.59, 2.54], [1.96, 7.52, 8.63], [7.93, 6.33, 7.8], [5.69, 1.02, 8.95], [3.79, 3.18, 8.14], [4.89, 9.72, 4.58], [2.4, 5.34, 9.85], [5.59, 9.77, 6.79], [4.09, 6.24, 5.86], [10.28, 6.97, 1.16], [5.54, 7.47, 4.4]], "Ta": [[4.57, 2.46, 9.9], [4.93, 5.59, 4.17], [7.35, 0.71, 10.11], [8.99, 8.67, 1.33], [10.43, 2.41, 3.41], [7.7, 4.41, 2.87], [3.32, 9.04, 1.23], [10.62, 5.68, 2.62]], "Ti": [[5.79, 9.06, 3.11], [2.53, 10.61, 6.94], [6.34, 0.21, 5.39], [0.91, 6.41, 10.21], [3.59, 7.06, 9.31], [5.49, 1.43, 2.45], [9.49, 5.17, 8.22], [8.09, 8.05, 8.69], [4.5, 8.3, 5.93], [9.47, 10.37, 5.4], [6.48, 5.25, 8.7], [3.13, 2.45, 4.81], [4.26, 4.56, 6.87], [8.85, 3.89, 0.11], [5.08, 9.69, 8.6], [1.82, 3.0, 8.32], [0.66, 4.77, 5.97], [1.16, 1.16, 0.2], [0.43, 8.08, 7.36], [3.17, 4.99, 1.11], [7.64, 3.58, 5.8], [0.99, 8.65, 3.74], [6.1, 6.67, 1.0], [10.41, 0.73, 8.39]]}}, "density": {"method": "The volume that VASP's r²SCAN+rVV10 gave after the learned potential's quench.", "known_error": "It was 4% from the measured density (root mean square) in 45 oxide glasses and dense films.", "g_per_cm3": 5.08}, "thermal_conductivity": {"method": "Calculated by the harmonic theory of Allen and Feldman, in r²SCAN+rVV10 without spin, by our plane-wave PAW DFT code. That relaxed the cell's atoms again at its volume, to 0.003 eV/Å, and found its force constants by perturbation theory, at 500 eV and Γ. They were interpolated to 4×4×4 wavevectors, with the long-ranged forces of the Born charges. A mode's diffusivity sums its couplings to the others by the heat flux, and we gave that sum's delta function a Gaussian's standard deviation of 1.2 meV, which is four spacings of the lower half of the modes. The modes have Bose–Einstein statistics, and the structure is frozen at every temperature. Anharmonicity, the long free paths of sound waves, any electrons' heat and a film's interfaces are left out.", "known_error": "It usually reads low, and it failed its check on films. For about 55 bulk oxide glasses at room temperature, it gave a median 0.8 of the measured value, and 0.65 to 1.1 for eight in ten. About a quarter of those were measured as diffusivities, which we multiplied by our own heat capacities. For 19 oxide and nitride films the median was 0.8 too, but that range was 0.5 to 1.6, and it predicted the changes between one laboratory's films no better than assuming none. In–Zn and In–Ga–Zn oxides read 0.45 to 0.75, and no oxide of Hf or Zr could be checked. Other temperatures are nearly unchecked, and the cold values can be much lower still, as Si₃N₄'s was at 100 K.", "at_300_k_w_per_m_k": 1.03, "along_x_y_and_z_at_300_k_w_per_m_k": [1.06, 0.961, 1.06], "by_temperature_w_per_m_k": {"100 K": 0.473, "150 K": 0.683, "200 K": 0.836, "250 K": 0.946, "300 K": 1.03, "400 K": 1.13, "500 K": 1.18, "600 K": 1.22}}, "dielectric_response": {"method": "Perturbation theory in r²SCAN+rVV10 by our DFT code, on a shifted 2×2×2 mesh, with the ions' part from the harmonic modes at Γ. One soft mode can dominate that part in a cell.", "known_error": "These weren't themselves checked against measurements. In 356 oxide cells both constants were a median 2% above those of a method in VASP, whose static constant erred by about 25% against measured oxides. That one was 1.6 to 1.8 times too high for five of nine films with much La or Zr, and only 0.4 to 0.6 of the four highest measured constants, those of Nb₂O₅, SrTa₂O₆, LaLuO₃ and a bismuth borate.", "electronic_dielectric_constant": 5.22, "static_dielectric_constant": 26.3, "mean_born_charges_e": {"O": -2.61, "Ta": 6.59, "Ti": 5.2}}, "run_times": ["r²SCAN+rVV10 relaxation, perturbation theory with a field and Allen–Feldman sums in our DFT code (100 atoms): 585 s on 16 vCPUs (AMD EPYC)."]}